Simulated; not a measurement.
{"formula": "K2CdZnF6", "space_group": "Fm-3m", "property": "refractive index and optical absorption", "method": {"name": "r²SCAN by independent particles, moved to HSE06's gap, without excitons, local fields, phonons or spin–orbit coupling", "program": "dft", "known_error": "In our tests on 54 crystals with direct gaps over 1.2 eV, it missed the refractive index measured below the gap by 3% on average, while Abbe numbers were about a quarter too high, and absorption near the edge was often only half the measured."}, "notes": ["The onsets rest on HSE06's gap, which is too narrow in such halides, and leave out excitons, which lower a real edge and so take back part of that error. In our tests on five, that gap lay from 1.5 eV under the measured edge of absorption to 0.3 above it.", "The remaining notes are on the crystal's structure and ground state.", "The gap of a halide in r²SCAN is typically 25 to 35% too narrow, by our tests."], "values": {"refractive_index_at_long_wavelengths": 1.47, "electronic_permittivity": 2.16, "refractive_index_at_589_nm": 1.48, "abbe_number": 82, "onset_of_direct_absorption_at_1_per_μm_eV": 7.44, "onset_above_band_gap_eV": 1.84, "onset_of_direct_absorption_at_10_per_μm_eV": 7.75, "direct_absorption_at_589_nm_per_μm": 0, "efficiency_of_an_ideal_solar_cell_0.5_μm_thick_by_direct_absorption_percent": 0.0}, "structure": {"cell": {"a": 8.421}, "sites": [["K", "8c", 0.25, 0.25, 0.25], ["Cd", "4a", 0, 0, 0], ["Zn", "4b", 0.5, 0.5, 0.5], ["F", "24e", 0.2609, 0, 0]], "relaxed_in": "r²SCAN", "starting_structure": "a calculated one from the Alexandria database"}, "ground_state": {"method": "r²SCAN", "program": "dft", "energy_above_hull_meV_per_atom": 10, "magnetic_order": "none"}, "notes_on_the_results": {"notes": ["Every transition is moved up by 1.53 eV, which makes the least direct gap 5.60 eV, as in HSE06. That is also its band gap.", "The transition across r²SCAN's least direct gap, at Γ, is forbidden or nearly so: its Kane energy 2|p|²/m is under 0.01 eV. The first transition at that point whose mean Kane energy is 1 eV or more lies 2.00 eV higher.", "Direct absorption that is under 1 per μm, but can still matter in a thick piece, begins at the least direct gap of 5.60 eV.", "Up to 13 eV, the mean ε₂, smoothed by 0.1 eV, has peaks of 1.7 at 8.5 eV, 1.2 at 9.7 eV and 1.2 at 11.0 eV."]}, "run_times": {"this_property": ["HSE06 single point (10 atoms, 4×4×4 k-mesh): 15 s on 16 vCPUs (Intel Xeon).", "r²SCAN single point with independent-particle optics (10 atoms, 5×5×5 k-mesh, 78 bands, k·p interpolation between the k-points): 28 s on 4 vCPUs (Intel Xeon).", "r²SCAN single point with independent-particle optics (10 atoms, 5×5×5 k-mesh, 1 k-point for the optics, 19 empty bands): 10 s on 4 vCPUs (Intel Xeon).", "Together these used 6.5 vCPU-minutes."]}}